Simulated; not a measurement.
{"formula": "InAsS3", "space_group": "Pnma", "property": "point defect", "of": {"defect": "interstitial As"}, "method": {"name": "r²SCAN+rVV10 supercell at one k-point, searched from several starting structures in PBEsol, corrected for its size, and set against HSE06's band edges", "program": "VASP 6.6.1, with our DFT code for the band edges and the permittivity, and pydefect 0.10.1 for the correction"}, "notes": ["Charges from +3 to +1 were calculated, in a supercell of 60 atoms whose images lie 9.5 Å apart. There, at one mean-value k-point, away from Γ, VASP relaxed twelve defect structures with PBEsol, and then, with r²SCAN+rVV10, the best at each charge that the defect held. A relaxation stops, often at its first step in the second functional, once it is predicted to gain under 4 meV more in the first or 8 meV in the second, and that gain is counted. One that runs out of steps may have up to 50 meV left. The size correction (after Kumagai and Oba) uses a static permittivity of 12 to 30 by axis.", "Each charge's spin was chosen at a k-point that splits degenerate levels, and in PBEsol unless another came close there, so a higher one may be the true one. Only its likeliest places were calculated, so a lower one may have been missed. Only the nearest neighbours are listed, so longer bonds may be left out.", "The remaining notes are on the crystal's structure and ground state.", "The gap in r²SCAN+rVV10 is typically 20 to 30% too narrow, by our tests."], "caution": "Some of these results are doubtful; see the notes after them.", "structure": {"cell": {"a": 9.501, "b": 3.68, "c": 13.216}, "sites": [["In", "4c", 0.1467, 0.25, 0.0414], ["As", "4c", 0.0479, 0.25, 0.634], ["S", "4c", 0.0011, 0.25, 0.8794], ["S", "4c", 0.1583, 0.25, 0.4807], ["S", "4c", 0.3162, 0.25, 0.2001]], "relaxed_in": "r²SCAN+rVV10", "starting_structure": "a guess, made by putting other elements into another crystal's structure, and relaxing or resizing it with learned potentials"}, "values": {"host_band_gap_eV": 1.66, "stable_charges": null, "transition_levels": [{"charges": "+3/+1", "above_valence_band_eV": 1.44, "below_conduction_band_eV": 0.22}], "formation_energy_with_fermi_level_at_valence_band_top_eV": {"+3": -2.29, "+2": -0.85, "+1": 0.59}, "formation_energy_with_fermi_level_in_mid_gap_eV": 0.2, "growth_for_these_energies": {"favours_the_defect": "most", "chemical_potentials_from_elements_at_0_K_eV": {"As": -0.12}, "in_equilibrium_with": ["the phases into which the crystal would decompose, in its place", "solid As₂S₃ from the Materials Project", "solid As₄S₄ from the Materials Project"]}, "opposite_growth": {"chemical_potentials_from_elements_at_0_K_eV": {"As": -0.43}, "in_equilibrium_with": ["the phases into which the crystal would decompose, in its place", "elemental S", "solid As₂S₃ from the Materials Project"], "adds_to_formation_energy_eV": 0.31}, "capture_of_a_carrier": {"charge_before": 1, "captures": "hole", "zero_phonon_line_eV": 1.44, "relaxation_energy_eV": 0.4, "mean_phonon_energy_meV": 17, "huang_rhys_factor": 22.9, "classical_barrier_to_nonradiative_capture_eV": 0.69, "emission_peak_if_radiative_eV": 1.04, "emission_width_at_300_K_eV": 0.34}}, "ground_state": {"method": "r²SCAN+rVV10", "program": "our DFT code", "energy_above_hull_meV_per_atom": 43, "magnetic_order": "none"}, "notes_on_the_results": {"notes": ["Aligned by the mean electrostatic potential, HSE06's valence-band top lies 0.32 eV below r²SCAN+rVV10's, and its conduction-band bottom 0.24 eV above r²SCAN+rVV10's, whose gap is 1.10 eV with the supercell's settings. Unless it is said below, a deep level stays put while those edges move, so its depth changes by that edge's shift.", "The level (+3/+1) takes more than one electron at once, but there the charge +2 lies 0.00 eV higher, so near that a negative U isn't shown.", "At a charge of +3, it has 3 S at 2.24 to 2.33 Å. At a charge of +1, it has 2 S at 2.19 to 2.28 Å.", "These energies put the crystal 43 meV per atom above its competing phases of other formulas, so it is taken as level with them, which narrows the chemical potentials' range or fixes them. From its element at 0 K, whatever else that would form, it costs 0.12 eV less.", "At a charge of +1 the defect can capture a hole from the valence-band top, which frees 1.44 eV. The atoms then move, by 6.7 amu^½ Å in mass-weighted distance, and give 0.40 eV to phonons, so the emission peaks at 1.04 eV. Of that relaxation, 0.14 eV is the correction for the cell's size, mostly for the ions' polarisation beyond it. The motion and its forces are only those within the cell. By the forces that set off that motion, the phonons' mean energy is 17 meV, and so the Huang–Rhys factor is 23. That makes the band 0.19 eV wide at half its height in the cold, and 0.34 eV at 300 K. The two states' parabolas cross 0.69 eV up, which is the classical barrier to capture without light. Any error in HSE06's gap passes into these energies. This capture is at the level (+2/+1), 1.44 eV above the valence-band top and 0.22 eV below the conduction-band bottom. That isn't among the levels above, since the state at a charge of +2 misses being stable by 0.00 eV where it comes nearest. In that state, with one unpaired electron and 52% of the atoms' spin on one As, it has 2 S at 2.25 Å. Stiff modes rule the phonons' mean energy, so the Huang–Rhys factor is a lower bound. In our tests in GaN, this method's emission peaks were 0.15 to 0.9 eV too low.", "At a charge of +1 at least one starting structure didn't settle, or rearranged the whole cell, and is left out. No run was made at a negative charge, since the search stops where PBEsol shows no level of the defect's own for more electrons, so such a state isn't ruled out. The search stops at a charge of +3, though the defect has more electrons to lose. So a level may be missing, and the formation energy too high where the Fermi level is low.", "A separate search, for the crystal's doping limits, found this defect lower, with a formation energy at the valence-band top of −3.08 eV at a charge of +5. So which charges are stable isn't settled, nor is any level or energy that this undercuts. No charge more negative than +1 was calculated. The defect may rearrange again to take more carriers, so which of those are stable isn't known.", "These numbers aren't settled, and are only for information. The charges that came out stable are +3, +1 and 0. With the Fermi level at the valence-band top, the formation energy came out at 2.23 eV at a charge of 0. Counted from the valence-band top, the runs put the level (+1/0) at 1.64 eV.", "With the Fermi level less than 0.76 eV above the valence-band top its energy is below zero, so it would form until it had pushed the Fermi level back.", "The remaining notes are on the crystal's structure and ground state.", "An estimate puts this formula's other structure higher. It rests on a stored DFT result in our DFT code's r²SCAN, shifted by a fit to the scale of our DFT code's r²SCAN+rVV10. Only the shift depends on a structure that a learned potential relaxed."], "on_the_method": {"known_error": "This sort of defect wasn't checked systematically, but donors' levels deeper than 0.1 eV were 0.4 eV from measured ones on average, and anion vacancies' 0.6 eV; formation energies were 0.5 eV off for Schottky and Frenkel pairs, nearly all in halides, and a like calculation of neutral oxygen vacancies was 0.8 eV off."}}, "run_times": {"this_property": ["Our DFT code, r²SCAN single point, 2 runs (20 atoms): 17 s (20 k-points) and 25 s (84 k-points) on 4 vCPUs (AMD EPYC).", "Our DFT code, r²SCAN single point with band energies (20 atoms, 20 k-points, bands at 68 k-points): 10 s on 16 vCPUs (AMD EPYC).", "Our DFT code, r²SCAN single point with band energies, 3 runs (20 atoms, 20 k-points): from 14 s (bands at 7 k-points) to 28 s (bands at 18 k-points) on 4 vCPUs (AMD EPYC), summing to 58 s.", "Our DFT code, HSE06 single point with band energies (20 atoms, 32 k-points, bands at 3 k-points): 3.2 min on 32 vCPUs (Intel Xeon).", "Our DFT code, r²SCAN single point with band energies (20 atoms, 48 k-points, bands at 4 k-points): 23 s on 4 vCPUs (Intel Xeon).", "Our DFT code, r²SCAN DFPT Γ-point phonons, permittivity and Born charges with their ground state (20 atoms, 60 k-points, further k-points of its own for the field's response): 4.6 min on 16 vCPUs (Intel Xeon).", "pydefect, finite-size charge corrections, 21 runs: 2 to 4 s each on 4 vCPUs, summing to 49 s.", "Its runs, timed or not, include those on the perfect crystal, and any on an element, but not those behind its hull of competing phases."]}}